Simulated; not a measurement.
{"formula": "Co3Zn22", "space_group": "C2/m", "property": "electric field gradients and quadrupole couplings", "method": {"name": "r²SCAN", "program": "dft", "known_error": "In our tests on 74 crystals, none a known magnet or with a U, 83 quadrupole couplings lay typically 10% from the measured ones, but small ones can be far off, and in four salts with nearly degenerate d orbitals Fe's Mössbauer splittings were mostly 1.6 to 3 times too large."}, "notes": ["The gradients are those of the magnetic state, whose order, uneven filling of the orbitals or slight distortion can give a site a gradient or an asymmetry that the structure's symmetry forbids. An NQR line leaves out the hyperfine field of that order, which would split it.", "The remaining notes are on the crystal's structure and ground state.", "r²SCAN puts the magnetic metals Cr, Fe and Co too low in energy beside many of their compounds, so one that has been made can seem unstable, most of all where that element is among its competing phases."], "caution": "Some of these results are doubtful; see the notes after them.", "values": {"sites": null}, "structure": {"cell": {"a": 13.124, "b": 7.349, "c": 7.546, "beta": 110.76}, "sites": [["Co", "2a", 0, 0, 0], ["Co", "4i", 0.3428, 0, 0.5553], ["Zn", "4h", 0, 0.3254, 0.5], ["Zn", "4i", 0.0223, 0, 0.6764], ["Zn", "4i", 0.1706, 0, 0.2836], ["Zn", "4i", 0.3123, 0, 0.8738], ["Zn", "4i", 0.3528, 0, 0.2275], ["Zn", "8j", 0.0454, 0.2987, 0.1899], ["Zn", "8j", 0.1558, 0.1808, 0.9624], ["Zn", "8j", 0.1918, 0.1911, 0.596]], "relaxed_in": "r²SCAN", "starting_structure": "a guess, made by putting other elements into another crystal's structure, and relaxing or resizing it with learned potentials"}, "ground_state": {"method": "r²SCAN", "program": "dft", "energy_above_hull_meV_per_atom": 3, "magnetic_order": "antiferromagnetic"}, "notes_on_the_results": {"notes": ["The gradients are for atoms at rest. Vzz is the tensor's principal value of largest size, in 10²¹ V/m², and η its asymmetry. C_Q is the size of eQVzz/h, for ⁵⁹Co, which has spin 7/2 and Q = +420 mb (Stone, IAEA, INDC(NDS)-0833, 2021). A site's number counts its element's sites in the structure's order. None is given as a value, since a gradient at Co didn't settle.", "The gradient at Co1 didn't settle, since its Vzz of about +0.80 changes by 0.29 on a coarser mesh of k-points.", "At Co2, Vzz = −1.51 along b and η = 0.34, so ⁵⁹Co has C_Q = 15.4 MHz and its highest NQR line at 3.25 MHz. A coarser mesh of k-points changes it by 20%.", "By Löwdin's projections, Co2's d orbitals hold 8.30 electrons, and dxy + dx²−y² − (dxz + dyz)/2 − dz² is −0.07, with z along the axis of Vzz. These counts move charge from anions to cations, so they compare only between sites with like neighbours, and to about 0.03 electron. A positive imbalance makes Vzz more positive, but uneven p orbitals, which aren't counted, often outweigh it.", "Vzz at other sites: Zn1 −5.52, Zn2 −5.77, Zn3 −9.94, Zn4 −4.45, Zn5 −6.49, Zn6 −7.88, Zn7 −5.20, Zn8 −5.93 (with η = 0.90, so of unsure sign).", "At another element's site that isn't called unsure, a coarser mesh of k-points may change the gradient by up to a quarter, or by 0.04 × 10²¹ V/m² where it is small.", "The remaining notes are on the crystal's structure and ground state.", "Only some starts reach its moments, and DFT often gives such a metal moments that the real one lacks, so this one's may not be real."]}, "run_times": {"this_property": ["r²SCAN single point with electric field gradients, 2 runs (25 atoms, spin-polarised): 5.6 min (294 k-points) and 6.2 min (180 k-points) on 16 vCPUs (AMD EPYC).", "r²SCAN single point (25 atoms, 280 k-points, spin-polarised): 7.6 min on 16 vCPUs (AMD EPYC).", "Together these used 5.2 vCPU-hours."]}}